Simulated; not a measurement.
{"formula": "Pd3Au4Zn2", "space_group": "Immm", "property": "band gap", "method": {"name": "HSE06, without phonons or spin–orbit coupling", "program": "dft", "known_error": "In our tests HSE06 closed several narrow gaps, of up to 0.3 eV, and an optical one of 0.75 eV. A zero can also be false where the real crystal has a lower symmetry."}, "structure": {"cell": {"a": 2.835, "b": 7.679, "c": 13.325}, "sites": [["Pd", "2a", 0, 0, 0], ["Pd", "4j", 0.5, 0, 0.3691], ["Au", "8l", 0, 0.3245, 0.3306], ["Zn", "4h", 0, 0.1789, 0.5]], "relaxed_in": "r²SCAN", "starting_structure": "a calculated one from the Alexandria database"}, "values": {"band_gap_eV": 0.0, "band_gap_with_spin_orbit_eV": null}, "ground_state": {"method": "r²SCAN", "program": "dft", "energy_above_hull_meV_per_atom": 90, "band_gap_eV": 0.0, "band_gap_with_spin_orbit_eV": 0.0, "magnetic_order": "none"}, "notes_on_the_results": {"notes": ["HSE06 with spin–orbit coupling wasn't run, since so plain a metal would have no gap with it either."]}, "run_times": {"this_property": ["HSE06 single point with band energies (9 atoms, 96 k-points, bands at 11 k-points): 23 s on 16 vCPUs (AMD EPYC)."]}}